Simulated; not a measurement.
{"formula": "K3Sm3NpS8", "space_group": "R-3m", "property": "refractive index and optical absorption", "method": {"name": "r²SCAN+rVV10 by independent particles, moved to HSE06's gap, without excitons, local fields, phonons or spin–orbit coupling", "program": "Our DFT code (and our DFT code for the ground state's spin–orbit coupling)", "known_error": "We have no test on magnets or with 4f electrons held in the core, and in our tests on 54 other crystals with direct gaps over 1.2 eV, it missed the refractive index measured below the gap by 3% on average."}, "notes": ["Spin–orbit coupling, which is left out, splits a partly filled f shell, and may change the gap and this spectrum markedly.", "The onsets share the error of HSE06's gap. We have no test on such magnets, and in our tests on four magnetic dioxides of actinides HSE06 missed the measured gap by 0.3 eV on average.", "The remaining notes are on the crystal's structure and ground state.", "Sm is calculated as trivalent, with its 4f electrons held in the core, so their moment and levels are left out. Its PAW file is pslibrary's, regenerated with an added f projector that was set by agreement with VASP.", "Sm's empty 4f level may really lie below the conduction band, and narrow the gap.", "A partly filled 5f shell has several states in r²SCAN, and a calculation can end in one that is up to 0.1 eV per atom above the lowest, with another gap and another ranking of the magnetic orders.", "The ground state's moments on neptunium are the spins alone, without the orbital moments that spin–orbit coupling brings. The real moments on neptunium, and their order, may be quite different, or they may vanish.", "r²SCAN puts the filled 5f levels of neptunium too high and the empty ones too low, so the real gap may be much wider than r²SCAN's.", "With spin–orbit coupling a gap in r²SCAN+rVV10 is usually too narrow, so it needn't be nearer the real one than the gap without.", "r²SCAN+rVV10 can choose the wrong magnetic order, or give one to a crystal that really has none."], "caution": "Some of these results are doubtful; see the notes after them.", "values": {"refractive_index_at_long_wavelengths": 2.09, "electronic_permittivity": 4.38, "refractive_index_at_589_nm": 2.17, "refractive_index_at_589_nm_by_polarisation": {"across c": 2.23, "along c": 2.05}, "birefringence_at_long_wavelengths": 0.15, "birefringence_at_589_nm": 0.182, "abbe_number": 18, "onset_of_direct_absorption_at_1_per_μm_eV": 3.15, "onset_above_band_gap_eV": 0.15, "onset_of_direct_absorption_at_10_per_μm_eV": 3.97, "direct_absorption_at_589_nm_per_μm": 0, "efficiency_of_an_ideal_solar_cell_0.5_μm_thick_by_direct_absorption_percent": 1.5}, "structure": {"cell": {"a": 8.16, "c": 22.044}, "sites": [["K", "9d", 0.5, 0, 0.5], ["Sm", "9e", 0.5, 0, 0], ["Np", "3a", 0, 0, 0], ["S", "6c", 0, 0, 0.2643], ["S", "18h", 0.1613, 0.8387, 0.0668]], "relaxed_in": "r²SCAN+rVV10", "starting_structure": "a calculated one from the Alexandria database"}, "ground_state": {"method": "r²SCAN+rVV10", "program": "Our DFT code, and our DFT code for spin–orbit coupling", "energy_above_hull_meV_per_atom": 15, "magnetic_order_without_4f_moments": "antiferromagnetic", "kind_of_order_is_decided_in_this_method": false}, "notes_on_the_results": {"notes": ["Every transition is moved up by 1.47 eV, which makes the least direct gap 3.06 eV, as in HSE06. The band gap in HSE06 is 3.00 eV, and without phonons nothing is absorbed between the two.", "The transition across r²SCAN+rVV10's least direct gap is forbidden or nearly so: its Kane energy 2|p|²/m is under 0.01 eV. The first transition at that point whose mean Kane energy is 1 eV or more lies 1.91 eV higher.", "Some polarisation reaches 1 per μm at 3.08 eV, but from 3.49 to 3.69 eV none does, and only at 3.72 eV do they all. By axis, it is first reached at 3.12 eV across c and 3.70 eV along c. In between, the strongest absorption falls back to 0.02 per μm, at 3.58 eV.", "Up to 10 eV, the mean ε₂, smoothed by 0.1 eV, has peaks of 2.0 at 4.2 eV, 5.5 at 5.7 eV and 8.0 at 8.3 eV.", "The mean indices, the absorption, its onsets and the efficiency are from n and k averaged over the three principal polarisations, whose permittivities are the eigenvalues of the complex tensor. The electronic permittivity is the mean of those eigenvalues in the static limit, and so needn't be the mean index squared.", "Sunlight (AM1.5G) offers 1.9 mA/cm² above the band gap of 3.00 eV, of which a film 500 nm thick on a mirror, with no reflection at its front, absorbs 0.6 by direct transitions. With only the radiative loss of a perfect absorber with that gap, a film's efficiency would be 1.5%.", "In a magnet one shift for all transitions is crude, and those within an ion's own shell, which colour many such crystals, are missing. With Np, spin–orbit coupling could lower the edge by anything from almost nothing to about 1.2 eV, and no value from this spectrum is corrected for that. If p, d or f levels of Np form a band edge, spin–orbit coupling mixes them, which can brighten a weak or forbidden transition, though not one that parity forbids, and can shrink the spread between polarisations. The 4f electrons of Sm are held in the core, so every transition from or to them is missing, and the real crystal can absorb light below these onsets. r²SCAN+rVV10 misplaces the f levels of Np, so the transitions from or to them are unreliable.", "The order of its spins splits polarisations that the given structure makes alike, so the spread of the onsets is unsure, and the birefringence may owe something to that order.", "A weaker band lies below the main absorption, and the onset at 1 per μm may be either's.", "The remaining notes are on the crystal's structure and ground state.", "The magnetic order is undecided, since the states that were compared may fill their orbitals differently.", "The earlier builds can't add it with PAW files that hold 4f electrons in the core. The runs started from the ground state's moments, but not from its filling of the f orbitals, and may have ended in another. The two runs' gaps are 1.39 eV with the coupling and 1.56 eV without it, and the gap that is given adds that change to the ground state's own. The run with the coupling was started afresh, and also from the state without it. The starts ended within 0.1 meV per atom of each other, and the first is given."]}, "run_times": {"this_property": ["Our DFT code, HSE06 single point with band energies, 2 runs (30 atoms, 8 k-points, bands at 5 k-points, spin-polarised): 15 to 16 min each on 32 vCPUs (Intel Xeon).", "Our DFT code, PBEsol+U single point, 2 runs (30 atoms, 4 k-points, spin-polarised): 33 s to 1.8 min each on 4 vCPUs (Intel Xeon).", "Our DFT code, PBEsol+U search for the lowest filling of the orbitals (30 atoms, 4 k-points, spin-polarised, light settings): 3.8 min on 4 vCPUs (Intel Xeon).", "Our DFT code, r²SCAN+rVV10 single point with independent-particle optics, 2 runs (30 atoms, 60 k-points, spin-polarised): 4.4 min (1 k-point for the optics, 109 empty bands) and 69 min (204 empty bands, k·p interpolation between the k-points) on 16 vCPUs (Intel Xeon).", "Together these used 37 vCPU-hours."]}}